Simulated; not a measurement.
{"formula": "LiTlTcF6", "space_group": "P-31c", "property": "magnetic ground state among collinear orders", "method": {"name": "r²SCAN", "program": "dft", "known_error": "On insulators without a U in our tests, it told rightly whether a magnet has a net moment or is an antiferromagnet in 124 of 135, missed measured ordered moments by 0.4 μB on average, and gave an order to 9 of 22 that really have none. Its competing phases and elements may have used any of our builds. Put on one zero, their energies agreed within 0.13 meV per atom in nine of ten, but about one magnetic run in fifty ended in another state."}, "notes": ["The moments are spins alone, and a site's is that within a sphere whose radius is about 0.4 of its atom's shortest bond. That holds only a third to three quarters of a 4d or 5d ion's spin.", "The values with spin–orbit coupling rest on a further run, with no atom moved and the spins started along c. All the others leave it out."], "caution": "Some of these results are doubtful; see the notes after them.", "values": {"magnetic_order": "antiferromagnetic", "kind_of_order_is_decided_in_this_method": false, "net_moment_μB_per_formula_unit": 0.0, "site_moments_μB": {"Tc": [1.74, -1.74], "F": [0.07, -0.07]}, "with_spin_orbit": {"sizes_of_spin_moments_μB": {"Tc": 1.73}}, "without_it_on_the_same_k_points": {"sizes_of_spin_moments_μB": {"Tc": 1.74}}, "list_of_orders": [{"order": "the ground state's order (spins opposed in none of the Tc–Tc pairs at 5.26 Å and all at 6.85 Å)", "energy_meV_per_magnetic_atom": -0.4}, {"order": "spins opposed in 2/3 of the Tc–Tc pairs at 5.26 Å and 1/3 at 6.85 Å", "energy_meV_per_magnetic_atom": -0.3}, {"order": "spins opposed in 2/3 of the Tc–Tc pairs at 5.26 Å and half at 6.85 Å", "energy_meV_per_magnetic_atom": -0.2}, {"order": "spins opposed in none of the Tc–Tc pairs at 5.26 Å and half at 6.85 Å", "energy_meV_per_magnetic_atom": -0.2}, {"order": "parallel spins", "energy_meV_per_magnetic_atom": 0}]}, "structure": {"cell": {"a": 5.264, "c": 12.287}, "sites": [["Li", "2c", "1/3", "2/3", 0.25], ["Tl", "2b", 0, 0, 0], ["Tc", "2d", "2/3", "1/3", 0.25], ["F", "12i", 0.014, 0.3747, 0.6616]], "relaxed_in": "r²SCAN", "starting_structure": "a calculated one from the Alexandria database"}, "ground_state": {"method": "r²SCAN", "program": "dft", "energy_above_hull_meV_per_atom": 27}, "notes_on_the_results": {"notes": ["By their coarse meshes of k-points, the list's energies can be several meV off.", "The lowest orders that were compared lie within 1 meV per magnetic atom of each other, so in this method the crystal would order only below about 10 K, if at all, unless other pairs of spins couple more strongly.", "The magnetic order is undecided, since the lowest states are too close to rank with confidence. One of them has a net moment of 3.0 μB per formula unit, and the values are for another. Spins are parallel out to 5.26 Å, and opposed in all of the Tc–Tc pairs at 6.85 Å and in all at 8.64 Å. The spins form alternating (001) layers, 6.1 Å apart.", "This is the lowest state found from seven collinear starts. The list's distances and energies, per Tc, are from rougher runs with fewer k-points, on the structure relaxed from parallel spins. With the full k-points, and relaxed only where that promised a gain, this state lies 0.4 meV per Tc below parallel spins. Relaxing this order promised next to no gain, so its structure is the one to which the parallel start relaxed. The gap depends on the order: in r²SCAN and on the same k-points, another state, with a net moment of 3.0 μB per formula unit, has a gap that is 0.16 eV narrower. The list leaves out further states, from −0.1 up.", "Without a U, the gap in r²SCAN of a compound with moments on an open d shell can be several times too narrow."]}}